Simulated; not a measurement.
{"formula": "MgAl2Se4", "space_group": "R-3m", "property": "point defect", "of": {"defect": "Se vacancy", "site": ["Se", "6c", 0, 0, 0.2962]}, "method": {"name": "HSE06 supercell at one k-point, with the atoms held where r²SCAN+rVV10 left them after a search in PBEsol, and corrected for its size", "program": "VASP 6.6.1, with our DFT code for the band gap and the permittivities, and pydefect 0.10.1 for the correction", "known_error": "Seven anion vacancies' levels were 0.5 eV from measured ones on average."}, "notes": ["Only the nearest neighbours are listed, so longer bonds may be left out.", "The remaining notes are on the crystal's structure and ground state.", "The gap in r²SCAN+rVV10 is typically 20 to 30% too narrow, by our tests."], "caution": "Some of these results are doubtful; see the notes after them.", "structure": {"cell": {"a": 3.875, "c": 38.693}, "sites": [["Mg", "3a", 0, 0, 0], ["Al", "6c", 0, 0, 0.2372], ["Se", "6c", 0, 0, 0.1234], ["Se", "6c", 0, 0, 0.2962]], "relaxed_in": "r²SCAN+rVV10", "starting_structure": "a calculated one from the Materials Project"}, "values": {"host_band_gap_eV": 2.08, "stable_charges": [2, 1, 0], "further_charges_may_be_stable": true, "transition_levels": [{"charges": "+2/+1", "above_valence_band_eV": 0.78, "below_conduction_band_eV": 1.3}, {"charges": "+1/0", "above_valence_band_eV": 0.78, "below_conduction_band_eV": 1.3}]}, "ground_state": {"method": "r²SCAN+rVV10", "program": "our DFT code", "energy_above_hull_meV_per_atom": 23, "magnetic_order": "none"}, "notes_on_the_results": {"notes": ["Charges from +2 to 0 were calculated, in a supercell of 49 atoms whose images lie 10.3 Å apart. There, at one mean-value k-point, away from Γ, VASP relaxed nine defect structures with PBEsol, and then, with r²SCAN+rVV10, the best at each charge that the defect held. A relaxation stops, often at its first step in the second functional, once it is predicted to gain under 4 meV more in the first or 8 meV in the second, and that gain is counted. One that runs out of steps may have up to 50 meV left. The size correction (after Kumagai and Oba) uses a static permittivity of 6.4 to 9.0 by axis. Of two sites it is on the one that is lowest at a charge of +2, by 2.47 eV in PBEsol. Its other charges were started only there, and on another site its levels may differ.", "VASP then ran HSE06 on three of the defect's structures and on the perfect cell, with the atoms held. Those are the states that were stable in r²SCAN or might become so, and the hybrid hasn't tested any other charge. The valence-band top is the perfect cell's highest level, moved by r²SCAN's step from its k-point to the true top, and the gap of 2.1 eV is HSE06's by our DFT code.", "As the Fermi level rises through the gap, the defect's charge goes from +2 to +1, then 0. (+2/+1) lies 0.78 eV above the valence-band top and 1.30 eV below the conduction-band bottom. (+1/0) lies 0.78 eV above the valence-band top and 1.30 eV below the conduction-band bottom. No negative state was found to be stable in the gap.", "Counting from the valence-band top, the study from r²SCAN+rVV10's energies, in the same gap, has (+2/+1) at 0.67 eV; (+1/0) at 0.85 eV.", "At a charge of +2, one Al atom nearby moves 1.6 Å away from the site, and then has 4 Se at 2.39 to 2.72 Å. At a charge of +1, with one unpaired electron and 52% of the atoms' spin on one Al, its nearest Al (at first 2.29 Å away) moves about 0.15 Å inwards, and its 3 nearest Mg (at first 2.66 Å away) move about 0.25 Å outwards. At a charge of 0, its nearest Al (at first 2.29 Å away) moves about 0.8 Å inwards, and its 3 nearest Mg (at first 2.66 Å away) move about 0.1 Å outwards.", "No run was made at a negative charge, since the search stops where PBEsol shows no level of the defect's own for more electrons, so such a state isn't ruled out.", "The charge +1 is stable by only 0.01 eV, which is within this method's error, so it may not be stable at all.", "The remaining notes are on the crystal's structure and ground state.", "The crystal lies 23 meV per atom above another structure of this formula, one built by analogy with a form of ZnAl₂Se₄, in space group I-4."]}, "run_times": {"this_property": ["Our DFT code, r²SCAN single point, 2 runs (7 atoms): 10 s (256 k-points) and 11 s (64 k-points) on 4 vCPUs.", "Our DFT code, r²SCAN single point with band energies, 3 runs (7 atoms): from 6 s (128 k-points, bands at 4 k-points) to 9 s (64 k-points, bands at 59 k-points) on 4 vCPUs, summing to 23 s.", "Our DFT code, HSE06 single point with band energies (7 atoms, 64 k-points, bands at 2 k-points): 21 s on 16 vCPUs (AMD EPYC).", "Our DFT code, r²SCAN DFPT Γ-point phonons, permittivity and Born charges with their ground state (7 atoms, 98 k-points, 392-point k-mesh for the density and further k-points of its own for the field's response): 3.4 min on 4 vCPUs (Intel Xeon Platinum 8259CL).", "pydefect, finite-size charge corrections, 9 runs: 2 s each on 4 vCPUs (Intel Xeon), summing to 18 s.", "Its runs, timed or not, include those on the perfect crystal, and the semilocal search for the defect's structures."]}}